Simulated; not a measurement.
{"formula": "C11H21AlO6", "space_group": "P-1", "property": "spin–orbit splittings at the band edges", "method": {"name": "r²SCAN with spin–orbit coupling", "program": "dft", "known_error": "In our tests on 11 semiconductors with no atom heavier than tellurium, r²SCAN's split-off energies were typically 5% under the measured ones (in Carrier and Wei, arXiv:cond-mat/0403409), while its gaps are usually too narrow, and its spin splittings have had only one test against measurement (Sakano et al., arXiv:1205.3005)."}, "notes": ["The bands, and so the gap, were made self-consistent with spin–orbit coupling, with no atom moved.", "The crystal has an inversion, which with time reversal keeps every level twofold, so no band's spins are split.", "Coordinates of k are in the reciprocal axes of the conventional cell.", "The remaining notes are on the crystal's structure and ground state.", "In a crystal of molecules, the gap in r²SCAN+rVV10 was typically 35 to 45% narrower than by G₀W₀ in our tests."], "structure": {"cell": {"a": 8.023, "b": 8.784, "c": 12.209, "alpha": 70.6, "beta": 71.81, "gamma": 62.86}, "sites": [["Al", "2i", 0.0673, 0.1374, 0.4148], ["H", "2i", 0.038, 0.7916, 0.2706], ["H", "2i", 0.0761, 0.5816, 0.501], ["H", "2i", 0.0941, 0.5229, 0.651], ["H", "2i", 0.0856, 0.5879, 0.9346], ["H", "2i", 0.1641, 0.2273, 0.6218], ["H", "2i", 0.1478, 0.5464, 0.134], ["H", "2i", 0.1907, 0.1056, 0.7681], ["H", "2i", 0.2208, 0.7261, 0.0755], ["H", "2i", 0.2534, 0.6055, 0.5407], ["H", "2i", 0.3049, 0.909, 0.6324], ["H", "2i", 0.2897, 0.522, 0.3139], ["H", "2i", 0.3504, 0.5325, 0.0191], ["H", "2i", 0.4025, 0.1046, 0.2797], ["H", "2i", 0.3963, 0.1059, 0.425], ["H", "2i", 0.4101, 0.3474, 0.695], ["H", "2i", 0.3621, 0.773, 0.264], ["H", "2i", 0.4208, 0.9147, 0.3944], ["H", "2i", 0.4357, 0.0699, 0.8507], ["H", "2i", 0.4643, 0.3363, 0.2566], ["H", "2i", 0.4826, 0.1543, 0.9462], ["H", "2i", 0.4955, 0.6039, 0.6304], ["C", "2i", 0.0846, 0.6936, 0.9631], ["C", "2i", 0.088, 0.8481, 0.767], ["C", "2i", 0.1036, 0.6203, 0.568], ["C", "2i", 0.1142, 0.14, 0.698], ["C", "2i", 0.1209, 0.1902, -0.0058], ["C", "2i", 0.1507, 0.9749, 0.6632], ["C", "2i", 0.2091, 0.6208, 0.0541], ["C", "2i", 0.3481, 0.0583, 0.373], ["C", "2i", 0.4127, 0.1895, 0.8727], ["C", "2i", 0.4431, 0.4459, 0.2896], ["C", "2i", 0.4867, 0.3048, 0.7674], ["O", "2i", 0.0249, 0.2053, 0.24], ["O", "2i", 0.0493, 0.0085, 0.5772], ["O", "2i", 0.1611, 0.8012, 0.8612], ["O", "2i", 0.194, 0.0339, 0.0325], ["O", "2i", 0.2095, 0.2853, 0.91], ["O", "2i", 0.4668, 0.4517, 0.8017]], "relaxed_in": "r²SCAN+rVV10", "starting_structure": "a measured one from the Crystallography Open Database"}, "values": {"r²SCAN_gap_without_the_coupling_eV": 4.0, "r²SCAN_gap_with_the_coupling_eV": 4.0, "valence_top_at": "zone-boundary point k = (0.5, 0, 0)", "conduction_bottom_at": "zone-boundary point k = (0.5, 0, 0.5)", "valence_spin_splitting_meV": 0, "valence_spin_splitting_coefficient_α_eV_Å": 0, "conduction_spin_splitting_meV": 0, "conduction_spin_splitting_coefficient_α_eV_Å": 0}, "ground_state": {"method": "r²SCAN+rVV10", "program": "dft", "energy_above_hull_meV_per_atom": 240, "magnetic_order": "none"}, "notes_on_the_results": {"notes": ["Without the coupling, neither edge is a threefold level that lies clear of the other bands, so no split-off energy is given.", "The remaining notes are on the crystal's structure and ground state.", "Its volume ends 6% smaller than in the measured structure from which it began. The calculation leaves out thermal and zero-point expansion."]}, "run_times": {"this_property": ["r²SCAN single point, 2 runs (78 atoms): 6 s (18 k-points) and 32 s (75 k-points) on 16 vCPUs.", "r²SCAN single point with band energies, 2 runs (78 atoms, 18 k-points): 22 s (bands at 14 k-points) and 47 s (bands at 70 k-points) on 16 vCPUs (Intel Xeon).", "r²SCAN+SOC single point with band energies (78 atoms, 18 k-points, with a search for the band edges over many further k-points): 70 s on 16 vCPUs (Intel Xeon).", "Together these used 47 vCPU-minutes."]}}